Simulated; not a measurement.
{"title": "Later ligand exchange, on amorphous SiO₂ with 4.1 OH per nm²: first HfCl₄ binds at O–H and loses Cl as HCl; then the grafted group loses Cl as HCl to another O–H; and in this step the grafted group loses Cl as HCl to another O–H", "sort": "later ligand exchange", "process": "Steps of this sort occur in a precursor's half-cycle of atomic layer deposition. These molecules and this surface are one of many combinations that were calculated for comparison, and need not be a working process.", "equation": "O–H* + (O)₂HfCl₂* → (O)₃HfCl* + HCl", "notation": "A star marks what is bound to the surface. The atoms before a grafted atom count the surface's hydrogens that its ligands have taken, and it may be bonded to more.", "surface": "amorphous SiO₂ with 4.1 OH per nm², carrying the product of O–H* + HfCl₄ → O–HfCl₃* + HCl, and then of O–H* + O–HfCl₃* → (O)₂HfCl₂* + HCl. Its Hf atom is bonded to two O and one OH of the face's own", "molecules": ["HfCl₄, hafnium tetrachloride", "HCl, hydrogen chloride"], "series": [{"series": "on several surfaces: first HfCl₄ binds at X–H and loses Cl as HCl; then the grafted group loses Cl as HCl to another X–H; and in this step the grafted group loses Cl as HCl to another X–H", "what_changes": "the surface", "here": "amorphous SiO₂ with 4.1 OH per nm²"}, {"series": "on amorphous SiO₂ with 4.1 OH per nm²: first MCl₄ binds at O–H and loses Cl as HCl; then the grafted group loses Cl as HCl to another O–H; and in this step the grafted group loses Cl as HCl to another O–H", "what_changes": "the central atom M", "here": "Hf"}, {"series": "on amorphous SiO₂ with 4.1 OH per nm²: first HfL₄ binds at O–H and loses L as HL; then the grafted group loses L as HL to another O–H; and in this step the grafted group loses L as HL to another O–H", "what_changes": "the ligand L", "here": "Cl"}, {"series": "on amorphous SiO₂ with 4.1 OH per nm²: HfCl₄ loses one Cl after another, the first as it arrives from the gas", "what_changes": "the number of ligands already lost", "here": 2}], "method": {"slab": "The slab was cut from a glass that the learned potential PET-MAD-S 1.6 quenched from the melt, and that r²SCAN+rVV10 relaxed to zero stress. Its lower part is held, and the cut bonds there are capped with H or OH. That potential chose which silanols to condense, and annealed the top, and r²SCAN+rVV10 then chose among several forms. This is one patch of 1.5 nm² of one glass, whose sites differ from each other and from other patches'. It has strained small rings, and hollows about 5 Å deep. The first exchange was kept to silanols with another Si's within 3.2 Å, so that a second is in reach. For this record DFT relaxed all but the 34 held atoms of the slab's 102 (HfSi₂₉H₁₀O₆₀Cl₂), in a periodic cell of 12.05 by 12.04 Å at 91° (1.45 nm²) that is 25 Å high.", "dft": "Plane-wave PAW DFT in our DFT code, with a cutoff of 540 eV (around which the plane waves fade out), the Γ point alone, Gaussian smearing of 0.01 eV and a dipole correction. Each gas is one molecule in a box, at the same cutoff. Structures were converged on r²SCAN+rVV10's own forces, to 0.03 eV/Å unless a doubt says otherwise, by our optimiser, in which a learned potential only chooses the next point. Each energy is then a single point with a search for lower electronic states, magnetic ones included. The values in HSE06-D3(BJ), rev-vdW-DF2, RPBE and ωB97M-V are such single points on r²SCAN+rVV10's structures, and not those methods' own minima or saddles. RPBE has no dispersion term, so can put a state that dispersion binds, as it does a large adsorbed molecule, far too high.", "search": "Paths were searched with the potential PET-MAD (PET-MAD-S 1.6, learned from r²SCAN without spin), with D3(BJ) added. From 6 choices of reacting atoms it relaxed 192 poses with the bonds half made, tried to climb from 21 of them to saddles, and drove the bonds from 20 other starts, and found 29 paths, repeats included. The choices were of these sorts: at an OH bonded to one Hf and one Si, with that group's own hydrogen; at an OH bonded to one Si, with that group's own hydrogen. A second learned potential made 132 further searches for saddles. The path that is given began as the second potential's proposal. 6 of the lowest paths were then tried in DFT. The record gives one that runs downhill from the gas if there is one, and otherwise the lowest, preferring those without side reactions. Each saddle has a negative curvature in DFT, and was followed down on both sides. A lower path, or another reaction altogether, may exist.", "zero_point_terms": "They are harmonic, from the vibrations of 8 atoms at and around the reacting bonds, with all the others held. Each is for r²SCAN+rVV10's own states, and needn't suit a method whose value is between others.", "warnings": "The optimiser's points go through the program's interface for dynamics, which can warn of a trajectory's energy whenever the search jumps to an unrelated structure. A real change of electronic state at a given structure shows against its single point, and is then listed as a doubt."}, "known_errors": ["This sort of step missed our check against measurements. Against 4 measured apparent activation energies, of silanes with silica's OH and of water with Al–CH₃, with zero-point terms added, r²SCAN+rVV10 was off by 0.27 eV on average (31% of their mean size), and too low in 2. On the same structures the error was 0.26 eV (30%) in HSE06-D3(BJ), 0.28 eV (33%) in rev-vdW-DF2, 0.48 eV (56%) in RPBE. Of 5 differences over 0.3 eV between those cases, r²SCAN+rVV10 had the right sign in 3, and was off by 0.45 eV (55%) on average. One reference was measured in supercritical CO₂, and one is our slope through two measured rates. No barrier of a metal precursor, or on a nitride, was checked. As a rough test of energies, one molecule's ligand exchanges in r²SCAN+rVV10 released this share of a whole cycle's measured heat, which includes the film's condensation: 72% for Al₂O₃.", "In 97 random steps of this kind, searched with one potential, a second search with twice the tries found a path more than 0.1 eV lower, or one with no barrier, in 16, where barriers averaged 0.9 eV. Three slower ones hadn't ended, and neither search can find a mechanism that wasn't among its routes.", "On our structures, mostly of non-metals, VASP's single points repeated 133 of r²SCAN+rVV10's barriers to 0.008 eV on average (1% of their mean size), and 159 reaction energies to 0.012 eV (1%). A finer k-mesh moved such values by under 0.01 eV on average (under 1%), and by 0.17 eV at most.", "Energies are electronic ones, extrapolated to no smearing, with no zero-point, thermal or entropy terms and no spin–orbit coupling. They hold for this slab and coverage, and the slab's size wasn't varied for this case."], "reacting_bonds": {"site_and_mechanism": "at an OH bonded to one Hf and one Si, with that group's own hydrogen", "bonds_to_form": ["H99–Cl102"], "bonds_to_break": ["O98–H99"], "bonds_free_to_break_or_stay": ["Hf100–Cl102"]}, "outcome": "One saddle was found on the path. The path's largest rise is from the surface before the step to the products apart.", "values": [{"quantity": "barrier", "definition": "The energy of the saddle less that of the surface before the step.", "eV": {"r²SCAN+rVV10": 0.97, "HSE06-D3(BJ)": 0.99, "rev-vdW-DF2": 0.88, "RPBE": 0.87, "ωB97M-V": 0.94}, "agreement": "The slab's 4 methods with dispersion span 0.11 eV, or 11% of r²SCAN+rVV10's value.", "zero_point_term_to_add_eV": {"r²SCAN+rVV10": -0.12}}, {"quantity": "reverse barrier", "definition": "The energy of the saddle less that of the path's end.", "eV": {"r²SCAN+rVV10": 0.31, "HSE06-D3(BJ)": 0.29, "rev-vdW-DF2": 0.29, "RPBE": 0.22, "ωB97M-V": 0.21}, "agreement": "The slab's 4 methods with dispersion span 0.10 eV, or 32% of r²SCAN+rVV10's value.", "zero_point_term_to_add_eV": {"r²SCAN+rVV10": -0.02}}, {"quantity": "largest rise", "definition": "Each method's own largest rise from one state to a later one, between the reactants and the products, among the states that it calculated. In r²SCAN+rVV10 it's from the surface before the step to the products apart.", "eV": {"r²SCAN+rVV10": 1.32, "HSE06-D3(BJ)": 1.3, "rev-vdW-DF2": 1.17, "RPBE": 0.87, "ωB97M-V": 1.27}, "agreement": "The slab's 4 methods with dispersion span 0.15 eV, or 11% of r²SCAN+rVV10's value.", "zero_point_term_to_add_eV": {"r²SCAN+rVV10": -0.15}}, {"quantity": "reaction energy", "definition": "The energy of the products apart less that of the surface before the step. It's negative where the step releases energy. The surface after was relaxed from this path's end, and may not be in its lowest form.", "eV": {"r²SCAN+rVV10": 1.32, "HSE06-D3(BJ)": 1.3, "rev-vdW-DF2": 1.17, "RPBE": 0.86, "ωB97M-V": 1.27}, "agreement": "The slab's 4 methods with dispersion agree on the sign, and span 0.15 eV, or 11% of r²SCAN+rVV10's value. RPBE, without dispersion, has the same sign as r²SCAN+rVV10.", "zero_point_term_to_add_eV": {"r²SCAN+rVV10": -0.15}}, {"quantity": "reaction energy before anything leaves", "definition": "The energy of the path's end less that of the surface before the step.", "eV": {"r²SCAN+rVV10": 0.66, "HSE06-D3(BJ)": 0.71, "rev-vdW-DF2": 0.59, "RPBE": 0.65, "ωB97M-V": 0.73}, "agreement": "The slab's 4 methods with dispersion agree on the sign, and span 0.14 eV, or 21% of r²SCAN+rVV10's value. RPBE, without dispersion, has the same sign as r²SCAN+rVV10.", "zero_point_term_to_add_eV": {"r²SCAN+rVV10": -0.1}}, {"quantity": "desorption energy of what leaves", "definition": "The energy of the products apart less that of the path's end. It includes the surface's relaxation afterwards, and no barrier to it was searched for.", "eV": {"r²SCAN+rVV10": 0.65, "HSE06-D3(BJ)": 0.59, "rev-vdW-DF2": 0.58, "RPBE": 0.2, "ωB97M-V": 0.54}, "agreement": "The slab's 4 methods with dispersion agree on the sign, and span 0.11 eV, or 17% of r²SCAN+rVV10's value. RPBE, without dispersion, has the same sign as r²SCAN+rVV10.", "zero_point_term_to_add_eV": {"r²SCAN+rVV10": -0.05}}], "rate_constants": {"about": "log₁₀ of rates in s⁻¹ over one saddle at one site, by harmonic transition-state theory. Each takes its method's energies, and r²SCAN+rVV10's quantum vibrations of the atoms that the zero-point terms cover, with those under 50 cm⁻¹ raised to that. The spread is that of the methods with dispersion. It isn't the whole error, since tunnelling, other paths, anharmonic motion and the other atoms' entropy are left out. None is given where a barrier is too low for the theory, or from a molecule that the method binds by under 3kT. They haven't been checked against measurements, and aren't rates of growth or etching.", "tables": [{"of": "From the surface before the step over the saddle. The products lie above this saddle, so the whole step can be far slower.", "rates": [{"celsius": 100, "log10_per_second": {"r²SCAN+rVV10": 1.5, "HSE06-D3(BJ)": 1.2, "rev-vdW-DF2": 2.7, "RPBE": 2.8, "ωB97M-V": 1.9}, "spread_in_decades": 1.5}, {"celsius": 200, "log10_per_second": {"r²SCAN+rVV10": 4.0, "HSE06-D3(BJ)": 3.7, "rev-vdW-DF2": 5.0, "RPBE": 5.1, "ωB97M-V": 4.3}, "spread_in_decades": 1.3}, {"celsius": 300, "log10_per_second": {"r²SCAN+rVV10": 5.7, "HSE06-D3(BJ)": 5.4, "rev-vdW-DF2": 6.4, "RPBE": 6.5, "ωB97M-V": 5.9}, "spread_in_decades": 1.0}, {"celsius": 400, "log10_per_second": {"r²SCAN+rVV10": 6.8, "HSE06-D3(BJ)": 6.6, "rev-vdW-DF2": 7.5, "RPBE": 7.6, "ωB97M-V": 7.0}, "spread_in_decades": 0.9}]}, {"of": "Backwards from the path's end over the saddle. The molecule can desorb instead, so this doesn't rank gases by how readily they react.", "rates": [{"celsius": 100, "log10_per_second": {"r²SCAN+rVV10": 9.0, "HSE06-D3(BJ)": 9.3, "rev-vdW-DF2": 9.3, "RPBE": 10.3, "ωB97M-V": 10.4}, "spread_in_decades": 1.4}, {"celsius": 200, "log10_per_second": {"r²SCAN+rVV10": 10.0, "HSE06-D3(BJ)": 10.2, "rev-vdW-DF2": 10.2, "RPBE": 11.0, "ωB97M-V": 11.0}, "spread_in_decades": 1.0}, {"celsius": 300, "log10_per_second": {"r²SCAN+rVV10": 10.6, "HSE06-D3(BJ)": 10.8, "rev-vdW-DF2": 10.8, "RPBE": 11.4, "ωB97M-V": 11.5}, "spread_in_decades": 0.9}, {"celsius": 400, "log10_per_second": {"r²SCAN+rVV10": 11.1, "HSE06-D3(BJ)": 11.3, "rev-vdW-DF2": 11.3, "RPBE": null, "ωB97M-V": 11.8}, "spread_in_decades": 0.7}]}]}, "notes": ["A separate search over sites and conformers found no product of this equation alone that lies more than 0.05 eV below this path's."], "states": {"about": "All of these are r²SCAN+rVV10's, unless a key names another method. An atom's number is its place in the cell, and a bonded neighbour is any atom within about 1.3 times the sum of the covalent radii, which at a saddle can be a mere contact. Energies count from the surface before the step, with any arriving gas far away. An imaginary wavenumber is from DFT's curvature along a direction that the optimiser's model gave, so its size is a lower limit. Stiff vibrations are the harmonic ones above 1300 cm⁻¹, of the atoms around the reacting bonds alone. A slab's gap and edges are those of the whole thin slab at its k-points, surface states and underside included, so they aren't the material's own. Where a molecule has no bound empty level, its LUMO is a state of its box. The dipole is the whole cell's, and is positive where its positive end is on top.", "in_order": [{"state": "the surface before the step", "is": "a minimum", "energy_eV": 0.0, "lengths_Å": {"H99–Cl102": 2.38, "O98–H99": 0.97, "Hf100–Cl102": 2.45}, "stiff_vibrations_per_cm": [3681], "bonded_neighbours_Å": {"O98": "H99 0.97, Si79 1.68, Hf100 2.40", "H99": "O98 0.97", "Hf100": "O95 1.91, O96 1.93, O98 2.40, Cl101 2.31, Cl102 2.45", "Cl102": "Hf100 2.45"}, "bader_charges_e": {"O98": -1.45, "H99": 0.63, "Hf100": 2.6, "Cl102": -0.69}, "gap_eV": {"r²SCAN+rVV10": 5.99, "HSE06-D3(BJ)": 7.01}, "band_edges_from_the_vacuum_eV": {"r²SCAN+rVV10": {"highest_filled": -8.44, "lowest_empty": -2.45}, "HSE06-D3(BJ)": {"highest_filled": -9.17, "lowest_empty": -2.16}}, "dipole_e_Å": -0.76}, {"state": "the path's start", "is": "a minimum", "energy_eV": 0.0, "lengths_Å": {"H99–Cl102": 2.37, "O98–H99": 0.97, "Hf100–Cl102": 2.45}}, {"state": "the saddle", "is": "a saddle", "energy_eV": 0.97, "lengths_Å": {"H99–Cl102": 1.3, "O98–H99": 2.1, "Hf100–Cl102": 2.87}, "angles_deg": {"O98–H99–Cl102": 120, "Hf100–Cl102–H99": 78}, "imaginary_wavenumber_per_cm": 43, "stiff_vibrations_per_cm": [2784], "bonded_neighbours_Å": {"O98": "Si79 1.63, Hf100 2.03", "H99": "Cl102 1.30", "Hf100": "O95 1.89, O96 1.97, O98 2.03, Cl101 2.33, Cl102 2.87", "Cl102": "H99 1.30, Hf100 2.87"}, "bader_charges_e": {"O98": -1.53, "H99": 0.37, "Hf100": 2.62, "Cl102": -0.34}, "gap_eV": {"r²SCAN+rVV10": 5.81, "HSE06-D3(BJ)": 6.94}, "dipole_e_Å": -0.46}, {"state": "the path's end", "is": "a minimum", "energy_eV": 0.66, "lengths_Å": {"H99–Cl102": 1.39, "O98–H99": 3.69, "Hf100–Cl102": 2.71}, "stiff_vibrations_per_cm": [1652], "bonded_neighbours_Å": {"O98": "Si79 1.62, Hf100 2.00", "H99": "Cl102 1.39", "Hf100": "O95 1.91, O98 2.00, O96 2.00, Cl101 2.33, Cl102 2.71", "Cl102": "H99 1.39, Hf100 2.71"}, "bader_charges_e": {"O98": -1.52, "H99": 0.49, "Hf100": 2.63, "Cl102": -0.52}, "gap_eV": {"r²SCAN+rVV10": 5.75, "HSE06-D3(BJ)": 6.74}, "dipole_e_Å": -0.73}, {"state": "the surface after the step", "is": "a minimum", "bonded_neighbours_Å": {"O98": "Si79 1.63, Hf100 1.98", "Hf100": "O95 1.89, O96 1.96, O98 1.98, Cl101 2.33"}, "bader_charges_e": {"O98": -1.51, "Hf100": 2.62}, "gap_eV": {"r²SCAN+rVV10": 5.71, "HSE06-D3(BJ)": 6.9}, "band_edges_from_the_vacuum_eV": {"r²SCAN+rVV10": {"highest_filled": -8.16, "lowest_empty": -2.45}, "HSE06-D3(BJ)": {"highest_filled": -9.06, "lowest_empty": -2.16}}, "dipole_e_Å": -0.54}, {"state": "the leaving gas", "is": "a molecule of HCl", "lengths_Å": {"H99–Cl102": 1.28}, "stiff_vibrations_per_cm": [2971], "bonded_neighbours_Å": {"H99": "Cl102 1.28", "Cl102": "H99 1.28"}, "bader_charges_e": {"H99": 0.29, "Cl102": -0.29}, "homo_lumo_gap_eV": {"r²SCAN+rVV10": 7.77, "HSE06-D3(BJ)": 8.29}}]}, "structures": {"about": "Positions in Å of the reacting groups and the atoms that hold them, with the vacuum along +z. The slab is periodic in its plane, so two bonded atoms may be printed a cell apart. The minima and saddles are r²SCAN+rVV10's.", "the path's start": "Si79 11.12 6.68 14.83; O95 8.23 5.35 15.64; O96 8.07 2.64 16.14; O98 10.91 5.43 15.92; H99 11.70 4.98 16.26; Hf100 9.10 4.13 16.82; Cl101 8.24 4.72 18.88; Cl102 11.18 3.03 17.51", "the saddle": "Si79 11.12 6.55 14.84; O95 8.10 5.42 15.71; O96 8.35 2.67 15.98; O98 10.90 5.25 15.79; H99 12.18 4.00 16.86; Hf100 9.31 4.28 16.60; Cl101 8.77 4.73 18.83; Cl102 11.70 3.18 17.75", "the path's end": "Si79 11.10 6.56 14.84; O95 8.10 5.40 15.69; O96 8.36 2.68 16.00; O98 10.88 5.27 15.79; H99 11.25 1.70 16.66; Hf100 9.35 4.30 16.63; Cl101 8.94 4.95 18.83; Cl102 11.26 2.68 17.65"}, "run_times": ["search for the lowest product with the learned potential PET-MAD and D3(BJ), 3 runs (102 to 106 atoms): 575 to 768 s each on 16 vCPUs (AMD EPYC).", "first guesses at the step's saddles with the learned potential PET-MAD and D3(BJ), 3 runs (102 to 106 atoms): 344 to 654 s each on 16 vCPUs (AMD EPYC, Intel Xeon).", "relaxations with a learned potential, and not DFT, 3 runs (100 to 104 atoms): 10 to 69 s each on one shared H100.", "checks of the proposed structures with the learned potential PET-MAD and D3(BJ), 4 runs (102 to 106 atoms): 44 to 143 s each on 8 vCPUs (AMD EPYC).", "r²SCAN+rVV10 relaxation in our DFT code, with the learned potential PET-MAD choosing the steps, 16 runs (100 to 104 atoms): 43 to 120 s each on 16 vCPUs (AMD EPYC).", "r²SCAN+rVV10 single point in our DFT code, with a search for lower electronic states, 21 runs (100 to 104 atoms): 40 to 128 s each on 16 vCPUs (AMD EPYC, Intel Xeon).", "r²SCAN+rVV10 relaxation of a molecule in our DFT code, with the learned potential PET-MAD choosing the steps, 2 runs (2 to 5 atoms): 17 to 24 s each on 8 vCPUs (AMD EPYC).", "r²SCAN+rVV10 single point of a molecule in our DFT code, with a search for lower electronic states, 2 runs (2 to 5 atoms): 23 to 31 s each on 8 vCPUs (AMD EPYC, Intel Xeon).", "search for the step's paths with the learned potential PET-MAD and D3(BJ) (102 atoms): 3,720 s on 16 vCPUs (AMD EPYC).", "searches for saddles and their ends with a learned potential, and not DFT, 3 runs (102 atoms): 14 to 104 s each on one shared H100.", "turning groups about their bonds, with no energies: 2 s on 4 vCPUs (AMD EPYC).", "r²SCAN+rVV10 search for saddles and their ends in our DFT code, with the learned potential PET-MAD choosing the steps (102 atoms): 1,397 s on 16 vCPUs (AMD EPYC).", "rev-vdW-DF2 single point of a molecule in our DFT code, with a search for lower electronic states (2 atoms): 18 s on 8 vCPUs (AMD EPYC).", "RPBE single point of a molecule in our DFT code, with a search for lower electronic states (2 atoms): 9 s on 8 vCPUs (AMD EPYC).", "HSE06-D3(BJ) single point of a molecule in our DFT code, with a search for lower electronic states (2 atoms): 16 s on 8 vCPUs (AMD EPYC).", "ωB97M-V single point of a molecule in our DFT code, with a search for lower electronic states (2 atoms): 41 s on 8 vCPUs (AMD EPYC).", "rev-vdW-DF2 single point in our DFT code, with a search for lower electronic states (102 atoms): 46 s on 16 vCPUs (AMD EPYC).", "RPBE single point in our DFT code, with a search for lower electronic states (102 atoms): 33 s on 16 vCPUs (AMD EPYC).", "HSE06-D3(BJ) single point in our DFT code, with a search for lower electronic states (102 atoms): 11 s on one H200.", "ωB97M-V single point in our DFT code, with a search for lower electronic states (102 atoms): 24 s on one H200.", "rev-vdW-DF2 single points on 3 structures in our DFT code, with a search for lower electronic states (102 atoms): 237 s on 16 vCPUs (Intel Xeon).", "RPBE single points on 3 structures in our DFT code, with a search for lower electronic states (102 atoms): 95 s on 16 vCPUs (Intel Xeon).", "HSE06-D3(BJ) single points on 3 structures in our DFT code, with a search for lower electronic states (102 atoms): 32 s on one H200.", "ωB97M-V single points on 3 structures in our DFT code, with a search for lower electronic states (102 atoms): 81 s on one H200.", "r²SCAN+rVV10 force constants by finite differences in our DFT code, 4 runs (100 to 102 atoms): 361 to 484 s each on 16 vCPUs (AMD EPYC).", "r²SCAN+rVV10 force constants by finite differences in our DFT code (2 atoms): 37 s on 8 vCPUs (AMD EPYC)."]}